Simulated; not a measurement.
{"formula": "PbIF", "space_group": "P4/nmm", "property": "Bader charges", "method": {"name": "r²SCAN+rVV10, with Bader's analysis of the density", "program": "our DFT code", "known_error": "In our tests on over 100 crystals, our DFT code's and VASP's mean charges of an element differed by 0.01 e in the median, and by about 0.3 e at most, in perchlorates, where our DFT code's match a calculation with all the electrons."}, "notes": ["A Bader charge is not an oxidation state: in a salt it's usually smaller, and in an alloy it also counts how the atoms share the space.", "Our own script averages the atoms' charges, and gives any maximum of the density on a bond between two like atoms of a non-metal or metalloid to those atoms.", "The values leave out spin–orbit coupling.", "The remaining notes are on the crystal's structure and ground state.", "Without spin–orbit coupling, the gap in r²SCAN+rVV10 of a halide of Tl or Pb is typically about 10% too narrow.", "With spin–orbit coupling a gap in r²SCAN+rVV10 is usually too narrow, so it needn't be nearer the real one than the gap without."], "structure": {"origin_choice": 2, "cell": {"a": 4.21, "c": 8.906}, "sites": [["Pb", "2c", 0.25, 0.25, 0.1607], ["I", "2c", 0.25, 0.25, 0.6654], ["F", "2a", 0.75, 0.25, 0]], "relaxed_in": "r²SCAN+rVV10", "starting_structure": "a measured one from the Crystallography Open Database"}, "values": {"mean_charges_e": {"Pb": 1.36, "I": -0.56, "F": -0.81}, "mean_basin_volumes_Å3": {"Pb": 22.4, "I": 43.1, "F": 13.4}}, "ground_state": {"method": "r²SCAN+rVV10", "program": "our DFT code", "energy_above_hull_meV_per_atom": 0, "magnetic_order": "none"}, "run_times": {"this_property": ["Our DFT code, r²SCAN+rVV10 single point with Bader charges (6 atoms, 294 k-points): 10 s on 4 vCPUs (AMD EPYC)."]}}